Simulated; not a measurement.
{"series": "O as an interstitial at the grain boundaries of NiSi (MnP type)", "what_changes": "the boundary", "about": "These values are gathered from the members' own records, and the series may have further members that aren't given here. A pair of members is compared in the methods that have both. The methods disagree on it if two put it in opposite orders, each by more than any stated margin, and it's otherwise too close to tell if one is within that margin. Signs are counted likewise. A percentage is null where the mean size is within the margin. Agreement between methods doesn't show that they're right.", "quantities": [{"quantity": "segregation energy, in eV: the guest's lowest form at the boundary less its lowest in the bulk, so negative where it's bound", "methods_and_checks": ["r²SCAN relaxations, from a learned potential's search, with the other methods as single points on those structures, scaled to their own lattices. They're at 0 K, with one guest in a small periodic cell. A guest is kept to its named sort of site, in the bulk too, though it may prefer another. In our tests on 6 cases in conducting compounds, twice the area moved the lowest segregation energy by 0.03 eV on average (3% of the mean size, and at most 0.05 eV), and the change in the work of separation by 0.02 eV on average (2% of the mean size, and at most 0.03 eV). Harder searches on other potentials found a form over 0.05 eV lower, in the bulk or at the boundary, in 1 of 20 random cases, and on the faces in 1 of 20. The wider cells were of NiAl, RuAl and TiN, the searches were in those, ZrN and TaN, and neither had a silicide or an antisite. An added guest in a conducting compound has many forms. Too few measurements could be compared to pass or fail our segregation energies in conducting compounds. Against the only one, a loosely measured free energy in NiAl, r²SCAN bound the guest too strongly, by 438% of the measured size."], "members": [{"member": "(011) twin boundary", "r²SCAN": -0.48, "PBEsol": -0.46, "RPBE": -0.43}, {"member": "(101) twin boundary", "r²SCAN": -1.94, "PBEsol": -1.75, "RPBE": -1.71}, {"member": "(110) twin boundary", "r²SCAN": -0.76, "PBEsol": -0.69, "RPBE": -0.64}, {"member": "(111) twin boundary", "r²SCAN": -1.97, "PBEsol": -1.68, "RPBE": -1.77}], "agreement": {"margin": 0.05, "all methods": {"on_each_member's_sign": {"agree": 4, "disagree": 0}, "on_each_pair's_order": {"agree": 5, "disagree": 1}}, "PBEsol against r²SCAN": {"on_each_member's_sign": {"agree": 4, "disagree": 0}, "on_each_pair's_order": {"agree": 5, "disagree": 0, "too_close_to_tell": 1}, "mean_difference": 0.143, "mean_absolute_difference_as_percent_of_the_mean_size": 11.1, "mean_absolute_difference_in_changes_between_members_as_percent_of_their_mean_size": 16.5}, "RPBE against r²SCAN": {"on_each_member's_sign": {"agree": 4, "disagree": 0}, "on_each_pair's_order": {"agree": 5, "disagree": 0, "too_close_to_tell": 1}, "mean_difference": 0.15, "mean_absolute_difference_as_percent_of_the_mean_size": 11.7, "mean_absolute_difference_in_changes_between_members_as_percent_of_their_mean_size": 11.0}}}, {"quantity": "change in the ideal work of separation, in eV for each guest, when the boundary is parted into two free faces, with the guest in its lowest form on or just under either face", "methods_and_checks": ["r²SCAN relaxations, from a learned potential's search, with the other methods as single points on those structures, scaled to their own lattices. They're at 0 K, with one guest in a small periodic cell. A guest is kept to its named sort of site, in the bulk too, though it may prefer another. In our tests on 6 cases in conducting compounds, twice the area moved the lowest segregation energy by 0.03 eV on average (3% of the mean size, and at most 0.05 eV), and the change in the work of separation by 0.02 eV on average (2% of the mean size, and at most 0.03 eV). Harder searches on other potentials found a form over 0.05 eV lower, in the bulk or at the boundary, in 1 of 20 random cases, and on the faces in 1 of 20. The wider cells were of NiAl, RuAl and TiN, the searches were in those, ZrN and TaN, and neither had a silicide or an antisite. An added guest in a conducting compound has many forms. Too few measurements could be compared to pass or fail our changes to cohesion in conducting compounds. r²SCAN had the right sign for 0 of 2 guests that mechanical tests find to strengthen NiAl's boundaries, or for 2 of 2 with the guest left where the cut finds it. No other compound was checked."], "members": [{"member": "(011) twin boundary", "r²SCAN": -2.4, "PBEsol": -2.34, "RPBE": -2.41}, {"member": "(101) twin boundary", "note": "So its faces are metastable, and the value of a guest that disturbs them is unsure by up to about 1.3 eV.", "r²SCAN": -1.43, "PBEsol": -1.5, "RPBE": -1.6}, {"member": "(110) twin boundary", "note": "A form that counts on the faces moves three or more of the host's atoms by over 0.6 Å in this narrow cell, so its energy may depend on the coverage. So its faces are metastable, and the value of a guest that disturbs them is unsure by up to about 0.3 eV.", "r²SCAN": -3.35, "PBEsol": -3.41, "RPBE": -3.22}, {"member": "(111) twin boundary", "r²SCAN": -1.78, "PBEsol": -1.99, "RPBE": -1.84}], "agreement": {"margin": 0.05, "all methods": {"on_each_member's_sign": {"agree": 4, "disagree": 0}, "on_each_pair's_order": {"agree": 6, "disagree": 0}}, "PBEsol against r²SCAN": {"on_each_member's_sign": {"agree": 4, "disagree": 0}, "on_each_pair's_order": {"agree": 6, "disagree": 0}, "mean_difference": -0.07, "mean_absolute_difference_as_percent_of_the_mean_size": 4.5, "mean_absolute_difference_in_changes_between_members_as_percent_of_their_mean_size": 12.9}, "RPBE against r²SCAN": {"on_each_member's_sign": {"agree": 4, "disagree": 0}, "on_each_pair's_order": {"agree": 6, "disagree": 0}, "mean_difference": -0.0275, "mean_absolute_difference_as_percent_of_the_mean_size": 4.1, "mean_absolute_difference_in_changes_between_members_as_percent_of_their_mean_size": 14.9}}}]}